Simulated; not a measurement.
{"formula": "SrMn2O6", "space_group": "P-31m", "property": "optical response and colour of a metal", "method": {"name": "r²SCAN+U (U = 1.7 eV on Mn)", "program": "dft", "known_error": "In our tests on 21 metals, its reflectance near 633 nm missed the measured one by 4 percentage points in the median, but by 19 to 28 in copper, TiN and AuAl₂, and in an earlier test by 38 in VN."}, "notes": ["The spectrum is that of independent particles, without local fields or spin–orbit coupling. The free electrons' damping isn't calculated, but taken as 0.1 eV. The transitions between bands are smeared by 0.1 eV, and their lifetimes, which would smooth peaks and dips, are left out.", "A reflectance is a flat surface's at normal incidence, and the colour is that of its mirror reflection in daylight. They and ε are means over polarisations. The film is free-standing and has that mean ε, and the sunlight is AM1.5G. The sphere is far smaller than the wavelength, and a value for a range is a mean over photon energy. The dip is the lowest clear local minimum from 390 to 750 nm, and its place is only rough.", "These are the figures of the magnetic order that is given, and can change much with that order. The plasma energy and colour can be far off if the moments are false.", "The lowest plasmon is taken as the first energy at which ε₁ rises through zero with an ε₂ under 2, or under 5 if that zero is sharp. The strongest peak of energy loss can lie far higher.", "The remaining notes are on the crystal's structure and ground state.", "r²SCAN+U can choose the wrong magnetic order, or give one to a crystal that really has none."], "caution": "The crystal's structure or ground state is in some doubt; see the notes after the results.", "values": {"unscreened_plasma_energy_of_free_electrons_eV": 1.04, "least_unscreened_plasma_energy_over_polarisations_eV": 0.98, "polarisation_of_plasmon_and_onset": "along c", "lowest_plasmon_eV": 5.41, "interband_onset_eV": null, "reflectance_percent": {"450 nm": 17, "550 nm": 16, "633 nm": 12, "650 nm": 11}, "permittivity_at_633_nm": {"ε1": 4.0, "ε2": 0.96}, "dip_in_reflectance": {"wavelength_nm": 690, "reflectance_percent": 10}, "interband_ε2": {"0.5 eV": 18, "0.75 eV": 6.7, "1 eV": 4.1, "1.25 eV": 3.8, "1.5 eV": 3.7, "2 eV": 0.99, "3 eV": 1.5, "5 eV": 8.1}, "colour_CIELAB": {"L*": 46, "a*": -6, "b*": -3, "C*": 7}, "sunlight_absorbed_by_an_opaque_piece_percent": 79, "daylight_through_a_10_nm_film_percent": 82, "width_of_hyperbolic_range_eV": 0.0, "absorption_of_a_small_sphere_in_water_um2_per_um3": {"400 to 700 nm": 5.1, "700 to 1350 nm": 11}, "mean_interband_ε2_from_800_to_2500_nm": 6.0}, "structure": {"cell": {"a": 4.909, "c": 5.413}, "sites": [["Sr", "1a", 0, 0, 0], ["Mn", "2d", "1/3", "2/3", 0.5], ["O", "6k", 0.3866, 0, 0.3046]], "relaxed_in": "r²SCAN+U (U = 1.7 eV on Mn)", "starting_structure": "a calculated one from the Open Quantum Materials Database"}, "ground_state": {"method": "r²SCAN+U", "program": "dft", "energy_above_hull_meV_per_atom": 164, "magnetic_order": "ferromagnetic"}, "notes_on_the_results": {"notes": ["The free electrons' plasma energy is 1.04 eV (1.1 across c and 1.0 along c). The plasmon is given for light polarised along c, since no other principal axis has a lower one. That polarisation's ε₁ first rises through zero at 0.51 eV, but with an ε₂ of 11 that is too damped to count as a plasmon. The lowest zero that is sharp, or has little loss, is the plasmon at 5.41 eV. By axis, the lowest plasmons are: 7.71 eV (a zero at 0.93 eV is too damped) across c and 5.41 eV (a zero at 0.51 eV is too damped) along c.", "Up to 8 eV, the mean ε₂ of the transitions between bands has local peaks of 2.0 at 2.5 eV and 8.5 at 4.8 eV. For light polarised along c, the ε₂ of the transitions between bands is already over 1 at 0.3 eV, the lowest energy that is looked at, so no onset is given. But it falls under 1 higher up. Counting only energies below 5 eV, it stays there longest from 1.51 eV, and that stretch ends at 3.15 eV. A clear window, in which it stays under 1 just above the plasmon, is looked for only where the plasmon lies under 5 eV.", "At 633 nm, depending on the polarisation, it reflects 13% across c and 10% along c, a contrast of 3 points.", "Between 0.5 and 5 eV, a small sphere of it in water absorbs with its most prominent peak at 0.84 eV, where its cross-section for each volume is 16 μm² per μm³ and ε is −2.3 + 4.4i for the polarisation that absorbs most. By 5 eV that cross-section has risen further, to 57. The sphere's plasmon needs ε₁ near −3.5 and a small ε₂.", "From 6.64 eV to 7.71 eV, ε₁ is negative for one polarisation and positive for another, and that is the widest of several such stretches. But to count as hyperbolic it has to be larger in size than ε₂ in both, and no such range is 0.05 eV wide. Within that stretch it comes nearest at 6.79 eV, where ε is −0.97 + 2.0i across c and 0.93 + 1.9i along c.", "The remaining notes are on the crystal's structure and ground state.", "The gap depends on the magnetic order: on the k-points of the final runs in r²SCAN+U, an order with opposed spins at +5.9 meV per Mn has a gap of about 0.6 eV, where the given order has none.", "The Mn ions lie on a symmetry axis and, by a rough count from the net moment, may have their d level partly filled, and no run started from a Jahn–Teller distortion that alternates from ion to ion. So r²SCAN+U could have missed a gap that needs such a distortion, or an order of the orbitals or charges.", "The crystal comes out as a metal with its U, which suits insulators: a U favours moments, and an order of charges or orbitals that would open a gap can be missed."]}, "run_times": {"this_property": ["r²SCAN+U single point with independent-particle optics (9 atoms, 1,200 k-points, 93 bands, k·p interpolation between the k-points, spin-polarised): 53 s on 16 vCPUs (AMD EPYC)."]}}